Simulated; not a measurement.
{"formula": "Na2MgUS4", "space_group": "P2/m", "property": "magnetic ordering temperature, exchange couplings and magnons", "method": {"name": "r²SCAN linear response, with a classical Monte Carlo", "program": "The DFT code and UppASD 6.0.2", "known_error": "Our tests had too few crystals with such spins to give its error."}, "notes": ["These values belong to the calculated collinear order, which may well not be the real one, and another order would have others.", "The spins are turned slightly, with all the electrons free to relax, and the energy is mapped on E = −Σ J e·e over pairs of unit vectors, so a positive J favours parallel spins.", "The response is on a k-mesh of 540 points, with 92 empty bands and a smearing of 0.1 eV.", "The Curie–Weiss temperature is much rougher than an ordering temperature, and can have the wrong sign where couplings compete.", "With the same couplings, quantum spins S would have mean-field and Curie–Weiss temperatures (S + 1)/S times as large as these classical ones.", "The remaining notes are on the crystal's structure and ground state.", "A partly filled 5f shell has several states in r²SCAN, and a calculation can end in one that is up to 0.1 eV per atom above the lowest, with another gap and another ranking of the magnetic orders.", "The ground state's moments on uranium are the spins alone, without the orbital moments that spin–orbit coupling brings. The real moments on uranium, and their order, may be quite different, or they may vanish.", "r²SCAN puts the filled 5f levels of uranium too high and the empty ones too low, so the real gap may be much wider than r²SCAN's.", "r²SCAN can choose the wrong magnetic order, or give one to a crystal that really has none."], "caution": "Some of these results are doubtful; see the notes after them.", "values": {"curie_temperature_K": null}, "structure": {"cell": {"a": 6.634, "b": 3.968, "c": 6.971, "beta": 108.69}, "sites": [["Na", "1a", 0, 0, 0], ["Na", "1e", 0.5, 0.5, 0], ["Mg", "1f", 0, 0.5, 0.5], ["U", "1g", 0.5, 0, 0.5], ["S", "2m", 0.2373, 0, 0.7185], ["S", "2n", 0.252, 0.5, 0.2712]], "relaxed_in": "r²SCAN", "starting_structure": "a calculated one from the Alexandria database"}, "ground_state": {"method": "r²SCAN", "program": "dft", "energy_above_hull_meV_per_atom": 24, "magnetic_order": "ferromagnetic", "kind_of_order_is_decided_in_this_method": false}, "notes_on_the_results": {"notes": ["Because of the f moments of U, none of the figures below is given as a value.", "In this calculation it is an insulator, with a gap of 0.46 eV. That is judged on a k-mesh, between whose points so narrow a gap may close. Its spins are U 2.00 μB, with what they induce around them. Spin–orbit coupling is left out, and the functional describes the f moments of U badly, so what follows may be far from the truth.", "The chief couplings in meV, each with the first atom's number of such neighbours: U–U +10.0 (2 at 3.97 Å), +0.34 (2 at 6.63 Å), −0.23 (4 at 7.73 Å), +0.04 (4 at 8.02 Å).", "All of one atom's couplings add up to: U +20.2 meV. The model fades them out between 7 and 14 Å, and each sum is of the faded ones, though the chief couplings are given whole.", "Cooled in UppASD, the model ends in another collinear order, 0.17 meV per spin below this order. That gain is 1.7% of the cooled state's energy. In that state the U–U pairs at 6.63 Å that are parallel in this order have a mean cosine of −1.00, and the U–U pairs at 7.73 Å that are parallel in this order have a mean cosine of −1.00.", "In a classical Monte Carlo (UppASD) the cooled state orders at 16 K, against 79 K in mean field. That state isn't the collinear order that was calculated. Its couplings of over a twentieth of the strongest join the spins only into chains. The Monte Carlo's figure then rests on what little holds the order together, and on the shape of the sample that was simulated, so it isn't given as a value. Whether and where the real crystal orders would also depend on quantum fluctuations and on the anisotropy, which is left out. The Curie–Weiss temperature is +78 K for these classical spins.", "The remaining notes are on the crystal's structure and ground state.", "The magnetic order is undecided, since the lowest states are too close to rank with confidence.", "The magnetic order is in doubt, since the runs that ranked the orders may have filled the orbitals differently."]}, "run_times": {"this_property": ["r²SCAN single point (8 atoms, 96 k-points, spin-polarised, light settings): 23 s on 4 vCPUs (Intel Xeon).", "r²SCAN single point with exchange couplings (8 atoms, 540 k-points, spin-polarised): 23 min on 16 vCPUs (Intel Xeon).", "UppASD, classical Heisenberg Monte Carlo temperature scan with the model's ground state (1 spin and 37 couplings per cell, supercells of some thousands of spins): 23 s on 16 vCPUs (AMD EPYC).", "Together these used 6.2 vCPU-hours."]}}